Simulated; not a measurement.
{"formula": "Zr8Ni21", "space_group": "P-1", "property": "plasma frequency and Fermi velocity", "method": {"name": "r²SCAN", "program": "The DFT code and BoltzTraP2 26.3.1", "known_error": "In our tests on 28 metals, its plasma frequencies missed the measured ones by 13% in the median and were mostly too high, most of all in the magnets Fe and FeSn, at 1.7 and 2.6 times the measured."}, "notes": ["BoltzTraP2 interpolated the bands from 6272 irreducible k-points. The sums over the Fermi surface are at 300 K, without spin–orbit coupling. The plasma frequency is Drude's, unscreened. All electrons are taken to have one mean free path λ, which isn't calculated. Correlations that make electrons heavier are left out."], "structure": {"cell": {"a": 6.401, "b": 8.022, "c": 8.492, "alpha": 75.36, "beta": 68.03, "gamma": 75.18}, "sites": [["Zr", "2i", 0.0694, 0.9052, 0.3145], ["Zr", "2i", 0.2459, 0.5575, 0.608], ["Zr", "2i", 0.2503, 0.4363, 0.034], ["Zr", "2i", 0.4342, 0.9626, 0.7514], ["Ni", "1a", 0, 0, 0], ["Ni", "2i", 0.0972, 0.7597, 0.8479], ["Ni", "2i", 0.0983, 0.2789, 0.8471], ["Ni", "2i", 0.1202, 0.5555, 0.3478], ["Ni", "2i", 0.1359, 0.2137, 0.3431], ["Ni", "2i", 0.2871, 0.8811, 0.5314], ["Ni", "2i", 0.3024, 0.2447, 0.5425], ["Ni", "2i", 0.3166, 0.0989, 0.0352], ["Ni", "2i", 0.3163, 0.7453, 0.0471], ["Ni", "2i", 0.4849, 0.3815, 0.2467], ["Ni", "2i", 0.4851, 0.708, 0.2734]], "relaxed_in": "r²SCAN", "starting_structure": "a calculated one from the Materials Project"}, "values": {"plasma_frequency_eV": 1.69, "rms_fermi_velocity_1e5_m_per_s": 1.45, "resistivity_times_mean_free_path_1e-16_ohm_m2": 27.3, "lowest_plasma_frequency_eV": 1.52, "highest_plasma_frequency_eV": 1.8, "resistivity_times_mean_free_path_along_best_axis_1e-16_ohm_m2": 24.3, "resistivity_times_mean_free_path_along_worst_axis_1e-16_ohm_m2": 32.5}, "ground_state": {"method": "r²SCAN", "program": "dft", "energy_above_hull_meV_per_atom": 31, "magnetic_order": "none"}, "notes_on_the_results": {"notes": ["The plasma frequency is 1.80 eV at 13° from [11−1], 1.73 at 29° from [1−11] and 1.52 at 19° from [1−1−1], with a root mean square of 1.69. On their own k-mesh, these sums have 0.68 states per eV and atom at the Fermi level.", "The resistivity times λ is 24.3 × 10⁻¹⁶ Ω m² at 15° from [11−1], 26.3 at 26° from a and 32.5 at 17° from [1−1−1], with a harmonic mean of 27.3."]}, "run_times": {"this_property": ["r²SCAN single point with band energies, 34 runs (29 atoms, 140 k-points): from 67 s (bands at 106 k-points) to 2.6 min (bands at 320 k-points) on 16 vCPUs (AMD EPYC), summing to 63 min.", "BoltzTraP2, band interpolation and Boltzmann transport, 4 runs (29 atoms, 14 bands): from 5 s (106 irreducible k-points) to 27 s (2,244 irreducible k-points) on 4 vCPUs (AMD EPYC), summing to 43 s.", "BoltzTraP2, band interpolation and Boltzmann transport (29 atoms, 14 bands, 6,272 irreducible k-points): 80 s on 32 vCPUs (AMD EPYC).", "Together these used 18 vCPU-hours."]}}